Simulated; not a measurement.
{"formula": "AgICl5", "space_group": "P-1", "property": "relaxed structure and formation energy", "method": {"name": "r²SCAN+rVV10", "program": "dft", "known_error": "On layered crystals in our tests, it missed measured formation enthalpies by 0.08 eV per atom and volumes by 1.9% on average. Its competing phases and elements may have used any of our builds. Put on one zero, their energies agreed within 0.13 meV per atom in nine of ten, but about one magnetic run in fifty ended in another state."}, "notes": ["The values with spin–orbit coupling rest on a further run, with no atom moved and the spins started along c. All the others leave it out.", "The hull is built from a list of measured and predicted phases of these elements, in the same method. Most of those were relaxed by a learned potential and then loosely by DFT, which in a few left the potential's cell as it was.", "In our tests the cohesive energies of 22 transition metals missed by 0.4 eV per atom on average, and a compound carries its elements' errors in proportion.", "A label such as Ag1 counts that element's sites, in the structure's order.", "The formation energy is relative to fcc Ag, solid I₂ and Cl₂ molecules.", "r²SCAN+rVV10 can choose the wrong magnetic order, or give one to a crystal that really has none."], "caution": "Some of these results are doubtful; see the notes after them.", "values": {"formation_energy_eV_per_atom": -0.41, "energy_above_hull_meV_per_atom": 40, "cohesive_energy_eV_per_atom": 2.01, "band_gap_eV": 0.2, "gap_is_direct": true, "least_direct_gap_eV": 0.2, "density_g_per_cm3": 3.25, "volume_Å3_per_atom": 30.05, "magnetic_order": "ferrimagnetic", "kind_of_order_is_decided_in_this_method": true, "net_moment_μB_per_formula_unit": 0.0, "formation_energy_with_spin_orbit_eV_per_atom": -0.411, "band_gap_with_spin_orbit_eV": 0.18, "dimensions_of_bonding": 2, "is_polar": false, "nearest_neighbours_Å": {"Ag–Cl": 2.42, "I–Cl": 2.42}, "neighbours": {"Ag1 and Ag2": "6 Cl (4 at 2.42 to 2.51 and 2 at 2.91 to 3.03 Å) [AgCl₆ octahedron, uneven bonds, angles 77 to 103°]", "I": "4 Cl at 2.42 to 2.65 Å [ICl₄ square]", "Cl1": "2 Ag at 2.42 and 2.44 Å (136° apart)", "Cl2 and Cl3": "1 I at 2.42 to 2.47 Å and 1 Ag at 2.91 to 3.03 Å (I–Cl–Ag 137°)", "Cl4 and Cl5": "1 Ag at 2.42 to 2.51 Å and 1 I at 2.58 to 2.65 Å (Ag–Cl–I 103 to 105°)"}, "lowest_mixture_of_other_formulas": [{"formula": "ICl3", "space_group": "P-1", "share_of_atoms": 0.571, "formation_energy_eV_per_atom": -0.355, "structure_is_from": "the Materials Project"}, {"formula": "Ag3Cl5", "space_group": "C2/m", "share_of_atoms": 0.381, "formation_energy_eV_per_atom": -0.621, "structure_is_by_analogy": true}, {"formula": "Cl2", "space_group": "Cmce", "share_of_atoms": 0.048, "formation_energy_eV_per_atom": -0.207, "structure_is_from": "the Materials Project"}], "energy_above_that_mixture_meV_per_atom": 40}, "structure": {"cell": {"a": 7.455, "b": 8.23, "c": 8.119, "alpha": 66.92, "beta": 82.19, "gamma": 106.83}, "sites": [["Ag", "1a", 0, 0, 0], ["Ag", "1g", 0, 0.5, 0.5], ["I", "2i", 0.2757, 0.5485, 0.875], ["Cl", "2i", 0.0365, 0.8265, 0.3039], ["Cl", "2i", 0.2082, 0.4347, 0.2162], ["Cl", "2i", 0.2553, 0.8534, 0.8191], ["Cl", "2i", 0.3363, 0.6407, 0.5237], ["Cl", "2i", 0.3259, 0.2286, 0.9253]], "relaxed_in": "r²SCAN+rVV10", "before_relaxation": {"source": "a calculated one from the Alexandria database", "space_group": "P-1", "cell": {"a": 8.334, "b": 8.598, "c": 8.636, "alpha": 65.83, "beta": 72.2, "gamma": 89.91}, "sites": [["Ag", "1a", 0, 0, 0], ["Ag", "1g", 0, 0.5, 0.5], ["I", "2i", 0.2607, 0.4758, 0.8497], ["Cl", "2i", 0.0603, 0.7986, 0.2672], ["Cl", "2i", 0.2456, 0.3956, 0.1589], ["Cl", "2i", 0.2508, 0.7776, 0.7836], ["Cl", "2i", 0.2854, 0.5512, 0.51], ["Cl", "2i", 0.287, 0.1499, 0.9018]]}}, "notes_on_the_results": {"notes": ["DFT reaches this structure both by itself and after a learned potential has taken the relaxation's first steps. No distortion of lower symmetry was looked for, except any that an order of spins or orbitals brings, so the crystal may be unstable against one.", "The crystal's relaxation moved far from the starting structure.", "Through its 6 Cl, each Ag shares corners with 2 Ag (Ag–Cl–Ag 136°) and 4 I. Through its 4 Cl, I shares corners with 4 Ag.", "The strongest bonds, judged by their lengths, form layers, and the shortest contact between those is Cl–Cl at 3.45 Å.", "Another structure of this formula, one from Alexandria in space group P-1 too but with its atoms arranged differently, lies 7 meV per atom above the crystal.", "The band gap is direct, at the zone-boundary point k = (0.5, 0, 0.5). Both edges of the gap belong to the spin of the positive moments. The valence bands are as high at a point near k = (0.33, −0.07, 0.43), to within 0.01 eV. The conduction bands are as low at a point near k = (0.2, 0.05, 0.57), to within 0.01 eV. Here k is in the reciprocal axes of the conventional cell.", "Spin–orbit coupling changes the gap by at most a third, and on average narrows the direct gaps by under a third of the least one, so the bands are taken not to be inverted by it.", "In r²SCAN+rVV10, a gap as narrow as this crystal's is often half the real one, or less."]}, "run_times": {"relaxation_and_ground_state": ["The learned potential PET-MAD, first guess at the structure, which DFT may not use (14 atoms): 9 s on 4 vCPUs (AMD EPYC).", "r²SCAN+rVV10 single point, 26 runs: from 5 s (14 atoms, 36 k-points, light settings) to 42 s (14 atoms, 128 k-points, spin-polarised) on 16 vCPUs, summing to 8.1 min.", "r²SCAN+rVV10 relaxation, 9 runs (spin-polarised): from 15 s (14 atoms, 3×3×3 k-mesh, 2 steps) to 2.9 min (14 atoms, 100 k-points, 16 steps) on 16 vCPUs (Intel Xeon), summing to 8.1 min.", "r²SCAN+rVV10 single point with band energies, 3 runs (14 atoms, spin-polarised): from 11 s (36 k-points, bands at 18 k-points) to 59 s (96 k-points, bands at 197 k-points) on 16 vCPUs (Intel Xeon), summing to 99 s.", "r²SCAN+rVV10+SOC single point with band energies, 2 runs (14 atoms, 36 k-points): 45 s (with a search for the band edges over many further k-points) and 51 s (bands at 18 k-points) on 16 vCPUs (Intel Xeon).", "Together these used 5.2 vCPU-hours."]}}